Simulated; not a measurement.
{"series": "Ions by the loss of H from MH(iPr)3, in the gas", "what_changes": "the central atom, M", "about": "These values are gathered from the members' own records, and the series may have further members that aren't given here. A pair of members is compared in the methods that have both. The methods disagree on it if two put it in opposite orders, each by more than any stated margin, and it's otherwise too close to tell if one is within that margin. Signs are counted likewise. A percentage is null where the mean size is within the margin. Agreement between methods doesn't show that they're right.", "quantities": [{"quantity": "the threshold at 0 K of dissociative attachment, with the electron on what is lost, in eV", "methods_and_checks": ["A threshold is the least energy that an electron has to bring for the parts at rest, with no barrier or resonance calculated, and a negative one means that the step gives out energy. Single points in PySCF, in a triple-zeta basis with diffuse functions (quadruple zeta for CCSD(T)), on ωB97X-D3(BJ) structures, with a shared spin–orbit shift and, unless the value is vertical, zero-point energy. A member may never have been made. Each ion has the lowest form that any start reached. Other isomers weren't searched for, and may lie lower. Thresholds of attachment aren't checked against measurements."], "members": [{"member": "e⁻ + TiH(iPr)3 → Ti(iPr)3 + H⁻", "note": "Ti(iPr)3 has 3 further Ti–H contacts at a bonding distance (2.05, 2.07, 2.19 Å) and 2 further Ti–C contacts at a bonding distance (2.45, 2.47 Å).", "ωB97M-V": 2.02, "PBE0-D3(BJ)": 2.13, "r²SCAN-D4": 2.21, "B2GP-PLYP-D3(BJ)": 2.46}, {"member": "e⁻ + ZrH(iPr)3 → Zr(iPr)3 + H⁻", "note": "ZrH(iPr)3 has 1 further Zr–C contact at a bonding distance (2.63 Å) and 3 further Zr–H contacts at a bonding distance (2.28, 2.32, 2.35 Å). Zr(iPr)3 has 1 further Zr–C contact at a bonding distance (2.59 Å) and 2 further Zr–H contacts at a bonding distance (2.16, 2.26 Å).", "ωB97M-V": 2.54, "PBE0-D3(BJ)": 2.55, "r²SCAN-D4": 2.49, "B2GP-PLYP-D3(BJ)": 2.74}, {"member": "e⁻ + HfH(iPr)3 → Hf(iPr)3 + H⁻", "ωB97M-V": 2.9, "PBE0-D3(BJ)": 2.87, "r²SCAN-D4": 2.81, "B2GP-PLYP-D3(BJ)": 3.03}], "agreement": {"margin": 0.05, "all methods": {"on_each_member's_sign": {"agree": 3, "disagree": 0}, "on_each_pair's_order": {"agree": 3, "disagree": 0}}, "PBE0-D3(BJ) against ωB97M-V": {"on_each_member's_sign": {"agree": 3, "disagree": 0}, "on_each_pair's_order": {"agree": 3, "disagree": 0}, "mean_difference": 0.03, "mean_absolute_difference_as_percent_of_the_mean_size": 2.0, "mean_absolute_difference_in_changes_between_members_as_percent_of_their_mean_size": 15.9}, "r²SCAN-D4 against ωB97M-V": {"on_each_member's_sign": {"agree": 3, "disagree": 0}, "on_each_pair's_order": {"agree": 3, "disagree": 0}, "mean_difference": 0.0167, "mean_absolute_difference_as_percent_of_the_mean_size": 4.4, "mean_absolute_difference_in_changes_between_members_as_percent_of_their_mean_size": 31.8}, "B2GP-PLYP-D3(BJ) against ωB97M-V": {"on_each_member's_sign": {"agree": 3, "disagree": 0}, "on_each_pair's_order": {"agree": 3, "disagree": 0}, "mean_difference": 0.257, "mean_absolute_difference_as_percent_of_the_mean_size": 10.3, "mean_absolute_difference_in_changes_between_members_as_percent_of_their_mean_size": 35.2}}}, {"quantity": "the threshold at 0 K of dissociative ionisation, in eV", "methods_and_checks": ["A threshold is the least energy that an electron has to bring for the parts at rest, with no barrier or resonance calculated, and a negative one means that the step gives out energy. Single points in PySCF, in a triple-zeta basis with diffuse functions (quadruple zeta for CCSD(T)), on ωB97X-D3(BJ) structures, with a shared spin–orbit shift and, unless the value is vertical, zero-point energy. A member may never have been made. Each ion has the lowest form that any start reached. Other isomers weren't searched for, and may lie lower. The check that follows covers only the members that are marked as within it. On 16 measured thresholds of dissociative ionisation (of halomethanes, three hydrides and three carbonyls), ωB97M-V is off by a mean of 0.25 eV (2.1%), which passes the limit of 3% that was set beforehand, as do its trends."], "members": [{"member": "e⁻ + TiH(iPr)3 → Ti(iPr)3⁺ + H + 2 e⁻", "ωB97M-V": 8.09, "PBE0-D3(BJ)": 7.87, "r²SCAN-D4": 7.92, "B2GP-PLYP-D3(BJ)": 7.94}, {"member": "e⁻ + ZrH(iPr)3 → Zr(iPr)3⁺ + H + 2 e⁻", "note": "ZrH(iPr)3 has 1 further Zr–C contact at a bonding distance (2.63 Å) and 3 further Zr–H contacts at a bonding distance (2.28, 2.32, 2.35 Å).", "ωB97M-V": 8.08, "PBE0-D3(BJ)": 7.86, "r²SCAN-D4": 7.91, "B2GP-PLYP-D3(BJ)": 7.95}, {"member": "e⁻ + HfH(iPr)3 → Hf(iPr)3⁺ (rearranged) + H + 2 e⁻", "note": "Hf(iPr)3⁺ has 2 new Hf–C contacts at a bonding distance (2.55 Å) and 3 new Hf–H contacts at a bonding distance (2.19 Å). So this value isn't comparable with an intact ion's.", "ωB97M-V": 8.53, "PBE0-D3(BJ)": 8.35, "r²SCAN-D4": 8.37, "B2GP-PLYP-D3(BJ)": 8.42}], "agreement": {"margin": 0.05, "all methods": {"on_each_member's_sign": {"agree": 3, "disagree": 0}, "on_each_pair's_order": {"agree": 2, "disagree": 0, "too_close_to_tell": 1}}, "PBE0-D3(BJ) against ωB97M-V": {"on_each_member's_sign": {"agree": 3, "disagree": 0}, "on_each_pair's_order": {"agree": 2, "disagree": 0, "too_close_to_tell": 1}, "mean_difference": -0.207, "mean_absolute_difference_as_percent_of_the_mean_size": 2.5, "mean_absolute_difference_in_changes_between_members_as_percent_of_their_mean_size": 8.9}, "r²SCAN-D4 against ωB97M-V": {"on_each_member's_sign": {"agree": 3, "disagree": 0}, "on_each_pair's_order": {"agree": 2, "disagree": 0, "too_close_to_tell": 1}, "mean_difference": -0.167, "mean_absolute_difference_as_percent_of_the_mean_size": 2.0, "mean_absolute_difference_in_changes_between_members_as_percent_of_their_mean_size": 2.2}, "B2GP-PLYP-D3(BJ) against ωB97M-V": {"on_each_member's_sign": {"agree": 3, "disagree": 0}, "on_each_pair's_order": {"agree": 2, "disagree": 0, "too_close_to_tell": 1}, "mean_difference": -0.13, "mean_absolute_difference_as_percent_of_the_mean_size": 1.6, "mean_absolute_difference_in_changes_between_members_as_percent_of_their_mean_size": 8.9}}}, {"quantity": "the threshold at 0 K of dissociative attachment, with the electron on what remains, in eV", "methods_and_checks": ["A threshold is the least energy that an electron has to bring for the parts at rest, with no barrier or resonance calculated, and a negative one means that the step gives out energy. Single points in PySCF, in a triple-zeta basis with diffuse functions (quadruple zeta for CCSD(T)), on ωB97X-D3(BJ) structures, with a shared spin–orbit shift and, unless the value is vertical, zero-point energy. A member may never have been made. Each ion has the lowest form that any start reached. Other isomers weren't searched for, and may lie lower. Thresholds of attachment aren't checked against measurements."], "members": [{"member": "e⁻ + TiH(iPr)3 → Ti(iPr)3⁻ (rearranged) + H", "note": "Ti(iPr)3⁻ has 3 stretched or broken Ti–H bonds (3.03, 3.17, 3.24 Å). So this value isn't comparable with an intact ion's.", "ωB97M-V": 2.32, "PBE0-D3(BJ)": 2.26, "r²SCAN-D4": 2.5, "B2GP-PLYP-D3(BJ)": 2.53}, {"member": "e⁻ + ZrH(iPr)3 → Zr(iPr)3⁻ (rearranged) + H", "note": "ZrH(iPr)3 has 1 further Zr–C contact at a bonding distance (2.63 Å) and 3 further Zr–H contacts at a bonding distance (2.28, 2.32, 2.35 Å). Zr(iPr)3⁻ has 2 stretched or broken Zr–H bonds (2.90 Å). So this value isn't comparable with an intact ion's.", "ωB97M-V": 2.95, "PBE0-D3(BJ)": 2.83, "r²SCAN-D4": 2.83, "B2GP-PLYP-D3(BJ)": 2.75}, {"member": "e⁻ + HfH(iPr)3 → Hf(iPr)3⁻ + H", "ωB97M-V": 3.23, "PBE0-D3(BJ)": 3.09, "r²SCAN-D4": 3.1, "B2GP-PLYP-D3(BJ)": 3.03}], "agreement": {"margin": 0.05, "all methods": {"on_each_member's_sign": {"agree": 3, "disagree": 0}, "on_each_pair's_order": {"agree": 3, "disagree": 0}}, "PBE0-D3(BJ) against ωB97M-V": {"on_each_member's_sign": {"agree": 3, "disagree": 0}, "on_each_pair's_order": {"agree": 3, "disagree": 0}, "mean_difference": -0.107, "mean_absolute_difference_as_percent_of_the_mean_size": 3.8, "mean_absolute_difference_in_changes_between_members_as_percent_of_their_mean_size": 8.8}, "r²SCAN-D4 against ωB97M-V": {"on_each_member's_sign": {"agree": 3, "disagree": 0}, "on_each_pair's_order": {"agree": 3, "disagree": 0}, "mean_difference": -0.0233, "mean_absolute_difference_as_percent_of_the_mean_size": 5.1, "mean_absolute_difference_in_changes_between_members_as_percent_of_their_mean_size": 34.1}, "B2GP-PLYP-D3(BJ) against ωB97M-V": {"on_each_member's_sign": {"agree": 3, "disagree": 0}, "on_each_pair's_order": {"agree": 3, "disagree": 0}, "mean_difference": -0.0633, "mean_absolute_difference_as_percent_of_the_mean_size": 7.2, "mean_absolute_difference_in_changes_between_members_as_percent_of_their_mean_size": 45.1}}}]}